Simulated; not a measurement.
{"formula": "Cu2CoTi3S8", "space_group": "R-3m", "property": "Bader charges", "method": {"name": "r²SCAN, with Bader's analysis of the density", "program": "our DFT code", "known_error": "In our tests on over 100 crystals, our DFT code's and VASP's mean charges of an element differed by 0.01 e in the median, and by about 0.3 e at most, in perchlorates, where our DFT code's match a calculation with all the electrons."}, "notes": ["Sites are numbered by element in the order of the structure's list, and are given only where an element's atoms differ by 0.05 e or more.", "A Bader charge is not an oxidation state: in a salt it's usually smaller, and in an alloy it also counts how the atoms share the space.", "Our own script averages the atoms' charges, and gives any maximum of the density on a bond between two like atoms of a non-metal or metalloid to those atoms.", "Electrons between the atoms, as in an electride, count as an atom's unless the density has a maximum there.", "The remaining notes are on the crystal's structure and ground state.", "Without a U, r²SCAN can turn an insulating sulfide or selenide with moments into a metal, as r²SCAN did GaV₄S₈ in our tests, though most such metals had no gap in HSE06 either.", "r²SCAN can give a metal moments that are too large, or that the real one lacks, and can choose the wrong order."], "structure": {"cell": {"a": 6.967, "c": 17.226}, "sites": [["Cu", "6c", 0, 0, 0.3764], ["Co", "3a", 0, 0, 0], ["Ti", "9d", 0.5, 0, 0.5], ["S", "6c", 0, 0, 0.2461], ["S", "18h", 0.1557, 0.8443, 0.0823]], "relaxed_in": "r²SCAN", "starting_structure": "a calculated one from the Materials Project"}, "values": {"mean_charges_e": {"Cu": 0.62, "Co": 0.84, "Ti": 1.83, "S": -0.95}, "charges_of_unlike_sites_e": {"S1": -1.02, "S2": -0.92}, "mean_basin_volumes_Å3": {"Cu": 13.2, "Co": 9.9, "Ti": 8.9, "S": 22.3}}, "ground_state": {"method": "r²SCAN", "program": "our DFT code", "energy_above_hull_meV_per_atom": 25, "magnetic_order": "ferromagnetic"}, "run_times": {"this_property": ["Our DFT code, r²SCAN single point with Bader charges (14 atoms, 7×7×7 k-mesh, spin-polarised): 33 s on 16 vCPUs (AMD EPYC)."]}}